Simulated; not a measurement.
{"defect": "a regular O atom, as a place where a carrier may trap itself", "place": "1.8 Å into the amorphous Al₂O₃ from interface 1, amorphous InGaZn₄O₇ under amorphous Al₂O₃", "stack": "amorphous Al₂O₃ on amorphous InGaZn₄O₇", "series": ["regular sites of one stack as traps, in a stack of amorphous Al₂O₃ on amorphous InGaZn₄O₇"], "model": "The clean cell has 273 atoms and is 11.0 × 11.0 Å in the plane. It repeats 14 Å of amorphous InGaZn₄O₇ and 11 Å of amorphous Al₂O₃, with no vacuum. The periodic stack has 14 Å of amorphous InGaZn₄O₇ and 11 Å of amorphous Al₂O₃, with two abrupt interfaces and no hydrogen. Both glasses were melted and quenched together, with walls to keep their cations from mixing, on the learned potential NEP89, and then annealed on the learned potential PET-MAD, while a restraint kept the layers from polarising along the normal. This one was chosen from 10 that r²SCAN relaxed, by their energies, gaps, built-in fields and odd coordinations. r²SCAN aged it by keeping whichever of 490 local disturbances lowered it, and relaxed its atoms and its period at a fixed area. The disorder of so small a cell leaves a built-in field of about 0.6 V/nm in the amorphous Al₂O₃, in r²SCAN. It is one model of many possible local structures.", "method": "Plane-wave PAW DFT in our DFT code, with waves that fade out about a cutoff of 510 eV and end at 561, the one k-point (¼, ¼, ¼) and 0.01 eV of Gaussian smearing. The meta-GGA r²SCAN and the screened hybrid HSE06 each relaxed all the atoms, at a fixed lattice. The learned potential PET-MAD, which knows no charge, relaxed 40 starts near this site and proposed 8 forms. Rough neutral single points, and then the relaxed states' orbitals, suggested which charges could be stable with the Fermi level between about -0.2 and 4.1 eV on HSE06's scale below. No charge past ±4 was tried, nor past ±2 in a cell that differs from the clean one only by an O atom or an added H. r²SCAN relaxed the likeliest forms, and some that were built by rule, with the charge +1 or 0. In each charge that it held, it also relaxed any new form among the lowest two that another learned potential found from those forms and 32 or more distortions. That search had two rounds, whose starts and forms are counted together, repeats included. The second had more and other distortions, and handed up to twice as many forms to r²SCAN. HSE06 relaxed the lowest of them and further starts, with the charge +1 or 0. Each charge's lowest state was then solved again, in every functional, with a free spin and a search for lower electronic states. A charge counts only if it stays at the defect. Its periodic images are removed by this study's own solution of Komsa and Pasquarello's model, with a Gaussian charge and a fitted dipole between layers of calculated permittivity, lined up at the far atoms. As a check, HSE06 relaxed each state again in a cell of twice the area, without that search. A layer's band edges are calculated apart, in the same functional on a k-mesh, and lined up by the potential at its inner atoms. They are the bulk material's, and lack a thin layer's confinement, though a monolayer's are those of the lone sheet. A crystal's have r²SCAN's shift from spin–orbit coupling, which nothing else has, and a glass's lie in the tails of its bands. No energy has vibrations or temperature.", "known_errors": "Against 10 measured levels of dangling bonds at Si and SiC under SiO₂, HSE06 was 0.58 eV off on average (28% of the gap). That failed our check, as it did no better between like cases than predicting no change. On Si its +1/0 levels were on average 0.31 eV too low (28%), and its 0/−1 levels 0.13 eV too high (12%). On SiC those of a C adatom over a second-layer C, which may not be the measured centre, were 2.01 eV too high (62%). Against 46 measured levels of main-group defects in bulk crystals, placed in the middle of such stacks' channels, HSE06 gave a value for 43, and was 0.13 eV off on average (7% of the gap). That missed our marks, but beat predicting no change between like cases. Against 24 measured levels of transition metals placed likewise, HSE06 was 0.18 eV off on average (13% of the gap). That passed our check. Against 9 measured levels in insulators, which are less surely assigned, HSE06 gave a value for 7, and was 0.54 eV off on average (8% of the insulator's calculated gap), mostly too low. That missed our marks, but beat predicting no change between like cases. Against 36 measured valence offsets at insulators, HSE06 was 0.73 eV off on average (36% of their size), mostly too low. That missed our marks, but beat predicting no change between like cases. HSE06's isotropic hyperfine couplings were a median of 22% from 9 measured ones. That missed our marks, but beat predicting no change between like cases. A 4×4 k-mesh moved r²SCAN's formation energies of seven defects by up to 0.03 eV (about 1%) in a stack on Si that is 12 Å wide, and a Si vacancy's by 0.18 eV (about 5%) in one of 11 Å. The search for forms had one round unless the method says two, and it can miss a lower one, above all in a glass. After one round, a harder search put some charge over 0.1 eV lower in r²SCAN in 18 of 70 random defects, by 0.55 eV on average (19% of those formation energies) and up to 1.3. After two, a third round did so in 8 of 50 others, by 0.47 eV on average (23% of those formation energies) and up to 1.0. A state with fewer than two unpaired electrons had our DFT code's light search for lower electronic states, and its standard one lowered none of 180 such states. In 139 defects, VASP's r²SCAN levels on the same structures differed by 0.02 eV on average (0.8% of the first layer's HSE06 gap).", "notes": ["The clean stack has this site as it stands, so the formation energies are only those of charging or reshaping it.", "None of the other charges that were tried gave HSE06 a deep level in that range. This cell can't show a shallow level.", "The defect may have further levels in its own layer's wider gap, since a charge whose orbital lies in the bands of amorphous InGaZn₄O₇ can't be kept on it here."], "conventions": "Edges, levels and orbitals count from each functional's own valence edge of amorphous InGaZn₄O₇, where that layer comes nearest to the defect. A formation energy has the Fermi level there. Atoms keep their numbers in the clean stack. The near atoms' places count from the defect's centre, with z across the layers. Each is at its periodic image nearest that, so a bond may cross the cell's edge. An IAO charge is an atom's charge in our DFT code's intrinsic atomic orbitals.", "the_site_in_the_clean_stack_in_HSE06": {"atoms": [{"atom": "O87", "bonds_angstrom": ["Al 1.740", "Al 1.783"], "bond_angles_degrees": [146.4], "iao_charge": -0.93}]}, "band_edges_eV": {"HSE06": {"amorphous InGaZn₄O₇": {"valence": 0.0, "conduction": 2.47}, "amorphous Al₂O₃": {"valence": 0.05, "conduction": 5.49}}, "HISS": {"amorphous InGaZn₄O₇": {"valence": 0.0, "conduction": 3.4}, "amorphous Al₂O₃": {"valence": -0.04, "conduction": 6.47}}, "TASK": {"amorphous InGaZn₄O₇": {"valence": 0.0, "conduction": 2.25}, "amorphous Al₂O₃": {"valence": -0.09, "conduction": 6.03}}, "r²SCAN": {"amorphous InGaZn₄O₇": {"valence": 0.0, "conduction": 1.32}, "amorphous Al₂O₃": {"valence": 0.01, "conduction": 4.38}}}, "lowest held charges as the Fermi level rises through the gap of amorphous InGaZn₄O₇": {"HSE06": ["0"], "HISS": ["0"], "TASK": ["0"], "r²SCAN": ["0"]}, "charge_states": [{"charge": "0", "formation_energy_eV": {"HSE06": 0.0, "HISS": 0.0, "r²SCAN": 0.0}, "in_HSE06": {"net_spin_moment_mu_B": 0, "atoms": [{"atom": "O87", "bonds_angstrom": {"Al148": 1.739, "Al166": 1.782}, "bond_angles_degrees": [146.7], "iao_charge": -0.93, "iao_charge_in_the_clean_stack": -0.93}], "largest_move_of_a_host_atom_angstrom": {"within 5 Å": 0.01, "beyond": 0.01}, "included_correction_for_periodic_images_eV": 0.0, "near_atoms_angstrom": {"O87": [0.0, 0.0, 0.0], "Al148": [0.7, 1.13, 1.12], "Al166": [-1.46, -0.52, -0.87], "Al192": [2.17, -1.12, 0.21], "O234": [2.3, 0.36, 1.22], "O265": [0.69, 2.59, 0.12], "O70": [-2.22, -1.46, 0.38], "O261": [1.08, -2.41, 0.75], "O118": [-1.03, -1.6, -2.23], "O269": [2.2, -1.16, -1.61], "O211": [-2.68, 1.06, 0.85], "Zn48": [2.0, 0.75, -2.15], "Al164": [-0.48, -2.47, 1.69], "O209": [-1.25, -1.24, 2.72], "O239": [-2.69, 0.5, -1.74], "O270": [0.46, 1.6, 2.82], "Al194": [-2.61, -0.38, 1.94]}}, "change of HSE06's formation energy in a cell of twice the area, eV": 0.0}], "charges_tried_and_not_held": {"HSE06": {"+1": "the charge or a change of bonds went elsewhere in the stack"}, "r²SCAN": {"+1": "a hole lay in the stack's own filled states, wholly or in part"}}, "run_times": ["r²SCAN relaxation in our DFT code, 4 runs (273 atoms): 41 to 411 s each on 16 vCPUs (AMD EPYC).", "search of the defect's forms with the learned potential PET-MAD, 2 runs (273 atoms): 177 to 242 s each on 16 vCPUs (AMD EPYC).", "r²SCAN single point with a search for lower states in our DFT code, 2 runs (273 atoms): 156 to 162 s each on 16 vCPUs (AMD EPYC).", "r²SCAN rough single points on the proposed forms in our DFT code (273 atoms): 165 s on 16 vCPUs (AMD EPYC 9755).", "relaxations with a learned potential, and not DFT, 2 runs (273 atoms): 6 to 17 s each on one shared H100.", "HSE06 relaxation in our DFT code, 2 runs (273 atoms): 340 to 400 s each on 16 vCPUs (AMD EPYC).", "HSE06 single point with a search for lower states in our DFT code (273 atoms): 607 s on 32 vCPUs (AMD EPYC).", "HSE06 relaxation in our DFT code (273 atoms): 1,905 s on 32 vCPUs (AMD EPYC).", "HSE06 single point with a search for lower states in our DFT code (273 atoms): 38 s on one H100.", "HISS single point with a search for lower states in our DFT code (273 atoms): 54 s on one H100.", "HISS single point with a search for lower states in our DFT code (273 atoms): 625 s on 32 vCPUs (AMD EPYC).", "TASK single point with a search for lower states in our DFT code (273 atoms): 14 s on one H100.", "TASK single point with a search for lower states in our DFT code (273 atoms): 135 s on 16 vCPUs (AMD EPYC).", "HSE06 relaxation in our DFT code (546 atoms): 30 s on one H200.", "HSE06 relaxation in our DFT code (546 atoms): 34 s on one H100."]}